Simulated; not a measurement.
{"formula": "Cs4Ag2BiSb", "space_group": "Amm2", "property": "Bader charges", "method": {"name": "r²SCAN+rVV10, with Bader's analysis of the density", "program": "our DFT code", "known_error": "In our tests on over 100 crystals, our DFT code's and VASP's mean charges of an element differed by 0.01 e in the median, and by about 0.3 e at most, in perchlorates, where our DFT code's match a calculation with all the electrons."}, "notes": ["A Bader charge is not an oxidation state: in a salt it's usually smaller, and in an alloy it also counts how the atoms share the space.", "Our own script averages the atoms' charges, and gives any maximum of the density on a bond between two like atoms of a non-metal or metalloid to those atoms.", "The values leave out spin–orbit coupling.", "The remaining notes are on the crystal's structure and ground state.", "The gap in r²SCAN+rVV10 is typically 20 to 30% too narrow, by our tests.", "With spin–orbit coupling a gap in r²SCAN+rVV10 is usually too narrow, so it needn't be nearer the real one than the gap without."], "values": {"mean_charges_e": {"Cs": 0.69, "Ag": -0.34, "Bi": -1.01, "Sb": -1.05}, "mean_basin_volumes_Å3": {"Cs": 41.3, "Ag": 34.2, "Bi": 51.3, "Sb": 48.6}}, "structure": {"cell": {"a": 6.797, "b": 11.607, "c": 8.452}, "sites": [["Cs", "4d", 0, 0.1669, 0], ["Cs", "4e", 0.5, 0.1709, 0.3153], ["Ag", "4c", 0.2621, 0, 0.663], ["Bi", "2a", 0, 0, 0.4128], ["Sb", "2b", 0.5, 0, 0.9169]], "relaxed_in": "r²SCAN+rVV10", "starting_structure": "a calculated one from the Open Quantum Materials Database"}, "ground_state": {"method": "r²SCAN+rVV10", "program": "our DFT code", "energy_above_hull_meV_per_atom": 0, "magnetic_order": "none"}, "run_times": {"this_property": ["Our DFT code, r²SCAN+rVV10 single point with Bader charges (8 atoms, 144 k-points): 89 s on 4 vCPUs (Intel Xeon)."]}}